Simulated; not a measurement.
{"series": "Core levels after adsorption of the β-diketones on bare anatase TiO₂(101)", "what_changes": "the end groups", "about": "These values are gathered from the members' own records, and the series may have further members that aren't given here. A pair of members is compared in the methods that have both. The methods disagree on it if two put it in opposite orders, each by more than any stated margin, and it's otherwise too close to tell if one is within that margin. Signs are counted likewise. A percentage is null where the mean size is within the margin. Agreement between methods doesn't show that they're right.", "quantities": [{"quantity": "O 1s binding energy from the clean face's vacuum level, in eV", "methods_and_checks": ["Plane-wave PAW DFT in VASP 6.6.1, as the difference of total energies with and without a core hole, corrected on a surface for the hole's periodic images. Each functional takes the same structure, which r²SCAN+rVV10 in our DFT code relaxed, mostly from a learned potential's proposal. Each element's binding energies are tied to one measured line, so the functionals' agreement on their size shows little, and it's their changes between members that test them. The runs have a frozen core, and on our test molecules r²SCAN's 2p shifts of Al, Si, P and S were on average 6 to 7% larger than all-electron PySCF's, by up to 0.6 eV, and some metals' were off by as large a share or more. A small shift whose initial- and final-state parts nearly cancel can be off by a larger one. A member with unlike atoms of an element gives the sort that its note names. Unless the quantity names an element, that atom can be of another element from one member to the next, as the one that binds comes first. Outside metals each face has its own zero, its vacuum level, so a change of binding energy between faces includes that of their potentials, and spectra wouldn't show it as it stands. Members can differ in their site and coverage, and their own records have the known errors."], "members": [{"member": "Hacac", "note": "1s of O in Hacac, bonded to C, and to Ti of the surface", "r²SCAN": 537.7, "HSE06": 537.74, "PBEsol": 537.72}, {"member": "Hhfac", "note": "1s of O in Hhfac, bonded to C, and to Ti of the surface; its sort is unchecked against measurements", "r²SCAN": 536.91, "HSE06": 536.91, "PBEsol": 536.95}], "agreement": {"margin": 0.1, "all methods": {"on_each_member's_sign": {"agree": 2, "disagree": 0}, "on_each_pair's_order": {"agree": 1, "disagree": 0}}, "HSE06 against r²SCAN": {"on_each_member's_sign": {"agree": 2, "disagree": 0}, "on_each_pair's_order": {"agree": 1, "disagree": 0}, "mean_difference": 0.02, "mean_absolute_difference_as_percent_of_the_mean_size": 0.0, "mean_absolute_difference_in_changes_between_members_as_percent_of_their_mean_size": 5.1}, "PBEsol against r²SCAN": {"on_each_member's_sign": {"agree": 2, "disagree": 0}, "on_each_pair's_order": {"agree": 1, "disagree": 0}, "mean_difference": 0.03, "mean_absolute_difference_as_percent_of_the_mean_size": 0.0, "mean_absolute_difference_in_changes_between_members_as_percent_of_their_mean_size": 2.5}}}, {"quantity": "shift of the named atom's line from the free molecule's, in eV", "methods_and_checks": ["Plane-wave PAW DFT in VASP 6.6.1, as the difference of total energies with and without a core hole, corrected on a surface for the hole's periodic images. Each functional takes the same structure, which r²SCAN+rVV10 in our DFT code relaxed, mostly from a learned potential's proposal. Each element's binding energies are tied to one measured line, so the functionals' agreement on their size shows little, and it's their changes between members that test them. The runs have a frozen core, and on our test molecules r²SCAN's 2p shifts of Al, Si, P and S were on average 6 to 7% larger than all-electron PySCF's, by up to 0.6 eV, and some metals' were off by as large a share or more. A small shift whose initial- and final-state parts nearly cancel can be off by a larger one. A member with unlike atoms of an element gives the sort that its note names. Unless the quantity names an element, that atom can be of another element from one member to the next, as the one that binds comes first. Outside metals each face has its own zero, its vacuum level, so a change of binding energy between faces includes that of their potentials, and spectra wouldn't show it as it stands. Members can differ in their site and coverage, and their own records have the known errors."], "members": [{"member": "Hacac", "note": "1s of O in Hacac, bonded to C, and to Ti of the surface; counted from free Hacac's O bonded to C", "r²SCAN": 0.49, "HSE06": 0.55, "PBEsol": 0.39}, {"member": "Hhfac", "note": "1s of F in Hhfac, bonded to C, and to Ti of the surface; counted from free Hhfac's F bonded to C (the one at 694.41 eV in r²SCAN, 1.32 Å from its heavy neighbour); its sort is unchecked against measurements", "r²SCAN": -1.52, "HSE06": -1.54, "PBEsol": -1.59}], "agreement": {"margin": 0.1, "all methods": {"on_each_member's_sign": {"agree": 2, "disagree": 0}, "on_each_pair's_order": {"agree": 1, "disagree": 0}}, "HSE06 against r²SCAN": {"on_each_member's_sign": {"agree": 2, "disagree": 0}, "on_each_pair's_order": {"agree": 1, "disagree": 0}, "mean_difference": 0.02, "mean_absolute_difference_as_percent_of_the_mean_size": 4.0, "mean_absolute_difference_in_changes_between_members_as_percent_of_their_mean_size": 4.0}, "PBEsol against r²SCAN": {"on_each_member's_sign": {"agree": 2, "disagree": 0}, "on_each_pair's_order": {"agree": 1, "disagree": 0}, "mean_difference": -0.085, "mean_absolute_difference_as_percent_of_the_mean_size": 8.5, "mean_absolute_difference_in_changes_between_members_as_percent_of_their_mean_size": 1.5}}}, {"quantity": "C 1s binding energy from the clean face's vacuum level, in eV", "methods_and_checks": ["Plane-wave PAW DFT in VASP 6.6.1, as the difference of total energies with and without a core hole, corrected on a surface for the hole's periodic images. Each functional takes the same structure, which r²SCAN+rVV10 in our DFT code relaxed, mostly from a learned potential's proposal. Each element's binding energies are tied to one measured line, so the functionals' agreement on their size shows little, and it's their changes between members that test them. The runs have a frozen core, and on our test molecules r²SCAN's 2p shifts of Al, Si, P and S were on average 6 to 7% larger than all-electron PySCF's, by up to 0.6 eV, and some metals' were off by as large a share or more. A small shift whose initial- and final-state parts nearly cancel can be off by a larger one. A member with unlike atoms of an element gives the sort that its note names. Unless the quantity names an element, that atom can be of another element from one member to the next, as the one that binds comes first. Outside metals each face has its own zero, its vacuum level, so a change of binding energy between faces includes that of their potentials, and spectra wouldn't show it as it stands. Members can differ in their site and coverage, and their own records have the known errors."], "members": [{"member": "Hacac", "note": "1s of C in Hacac, bonded to O and 2 C; its own record has a doubt. Its energy was slow to settle, probably as electrons drifted into a level that the hole pulls down, so every functional's value may include some or all of that transfer.", "HSE06": 293.48, "PBEsol": 293.03}, {"member": "Hhfac", "note": "1s of C in Hhfac, bonded to O and 2 C, and to O of the surface; its sort is unchecked against measurements", "r²SCAN": 293.98, "HSE06": 294.19, "PBEsol": 293.87}]}, {"quantity": "shift from the substrate's own line, of a surface atom that the species has changed, in eV", "methods_and_checks": ["Plane-wave PAW DFT in VASP 6.6.1, as the difference of total energies with and without a core hole, corrected on a surface for the hole's periodic images. Each functional takes the same structure, which r²SCAN+rVV10 in our DFT code relaxed, mostly from a learned potential's proposal. Each element's binding energies are tied to one measured line, so the functionals' agreement on their size shows little, and it's their changes between members that test them. The runs have a frozen core, and on our test molecules r²SCAN's 2p shifts of Al, Si, P and S were on average 6 to 7% larger than all-electron PySCF's, by up to 0.6 eV, and some metals' were off by as large a share or more. A small shift whose initial- and final-state parts nearly cancel can be off by a larger one. A member with unlike atoms of an element gives the sort that its note names. Unless the quantity names an element, that atom can be of another element from one member to the next, as the one that binds comes first. Outside metals each face has its own zero, its vacuum level, so a change of binding energy between faces includes that of their potentials, and spectra wouldn't show it as it stands. Members can differ in their site and coverage, and their own records have the known errors."], "members": [{"member": "Hacac", "note": "2p3/2 of surface Ti bonded to 5 O, and to O of the species; its own record has a doubt. Its energy was slow to settle, probably as electrons drifted into a level that the hole pulls down, so every functional's value may include some or all of that transfer.", "HSE06": -0.17}, {"member": "Hhfac", "note": "2p3/2 of surface Ti bonded to 5 O, and to O of the species; its own record has a doubt; its sort is unchecked against measurements. Its energy was slow to settle, probably as electrons drifted into a level that the hole pulls down, so every functional's value may include some or all of that transfer.", "PBEsol": -0.05}]}]}